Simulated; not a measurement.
{"formula": "FeB2", "space_group": "Pnma", "property": "phonon spectrum", "method": {"name": "harmonic phonons by finite displacements in r²SCAN", "program": "The DFT code for the forces and phonopy 4.13 for the interpolation, with our own scripts for the force constants and sums", "known_error": "In our tests of r²SCAN on insulators without moments, the highest optical frequency at Γ, without any longitudinal shift, was typically 1.3% from the measured one (91 crystals) and the entropy at 298 K 1.2% (62), with nine in ten within about 6 and 4%, but one soft polar mode was 30% too low."}, "notes": ["The force constants are from frozen waves at 9 distinct wavevectors, on a superlattice that is at least 12 Å across.", "The LO–TO splitting is from Born charges and ε∞ found by perturbation theory with r²SCAN.", "The sums over the modes are given whether or not the crystal survives to each temperature, and leave out anharmonicity and thermal expansion.", "An instability between the calculated wavevectors could be missed, as could a weak one to a uniform strain.", "The Debye temperature is that of a Debye spectrum with the same mean frequency, and can lie far from the usual one, which rests on the sound waves.", "The dispersion's lines are in the reciprocal axes of the conventional cell, and run from Γ up to the wave that doubles the primitive cell. A point with * is interpolated, which is least sure for the lowest branches, and can make a real mode imaginary. At ζ = 0 the longitudinal modes have their shift for that direction.", "Wavevectors q are in the reciprocal axes of the conventional cell.", "The remaining notes are on the crystal's structure and ground state.", "r²SCAN puts the magnetic metals Cr, Fe and Co too low in energy beside many of their compounds, so one that has been made can seem unstable, most of all where that element is among its competing phases.", "In an intermetallic compound, boride, carbide or silicide of a transition metal, the gap in r²SCAN can be too wide as well as too narrow."], "structure": {"cell": {"a": 4.788, "b": 4.775, "c": 3.714}, "sites": [["Fe", "4c", 0.0194, 0.25, 0.1248], ["B", "8d", 0.1615, 0.0687, 0.607]], "relaxed_in": "r²SCAN", "starting_structure": "a calculated one from the Materials Project"}, "values": {"has_imaginary_modes": false, "highest_frequency_cm-1": 947, "optical_frequencies_at_gamma_cm-1": [247, 258, 270, 316, 317, 379, 380, 397, 402, 414, 419, 434, 436, 450, 455, 458, 490, 496, 537, 543, 554, 556, 563, 579, 624, 640, 697, 706, 710, 852, 883, 910, 947], "frequencies_at_zone_boundary_cm-1": {"q = (1/2, 0, 0)": [188, 188, 191, 191, 314, 314, 345, 345, 352, 352, 371, 371, 394, 394, 436, 436, 447, 447, 485, 485, 523, 523, 555, 555, 566, 566, 635, 635, 685, 685, 700, 700, 870, 870, 922, 922], "q = (0, 1/2, 0)": [193, 193, 221, 221, 287, 287, 348, 348, 348, 348, 394, 394, 403, 403, 417, 417, 477, 477, 483, 483, 514, 514, 535, 535, 574, 574, 590, 590, 700, 700, 720, 720, 877, 877, 913, 913], "q = (0, 0, 1/2)": [241, 241, 262, 262, 341, 341, 346, 346, 364, 364, 382, 382, 391, 391, 427, 427, 444, 444, 469, 469, 517, 517, 558, 558, 577, 577, 640, 640, 640, 640, 692, 692, 888, 888, 904, 904], "q = (0, 1/2, 1/2)": [263, 263, 278, 278, 342, 342, 352, 352, 358, 358, 365, 365, 391, 391, 423, 423, 458, 458, 483, 483, 537, 537, 554, 554, 586, 586, 589, 589, 687, 687, 706, 706, 877, 877, 878, 878], "q = (1/2, 1/2, 0)": [266, 266, 266, 266, 299, 299, 299, 299, 372, 372, 372, 372, 397, 397, 397, 397, 484, 484, 484, 484, 536, 536, 536, 536, 577, 577, 577, 577, 711, 711, 711, 711, 886, 886, 886, 886], "q = (1/2, 0, 1/2)": [276, 276, 276, 276, 330, 330, 343, 343, 348, 348, 390, 390, 392, 392, 423, 423, 438, 438, 485, 485, 513, 513, 556, 556, 610, 610, 611, 611, 645, 645, 688, 688, 886, 886, 905, 905], "q = (1/2, 1/2, 1/2)": [289, 289, 289, 289, 337, 337, 337, 337, 373, 373, 373, 373, 388, 388, 388, 388, 473, 473, 473, 473, 544, 544, 544, 544, 586, 586, 586, 586, 699, 699, 699, 699, 880, 880, 880, 880]}, "dispersion_cm-1": {"(ζ, 0, 0)": {"ζ = 0": [0, 0, 0, 247, 261, 270, 316, 317, 379, 380, 397, 402, 414, 419, 434, 450, 455, 458, 464, 490, 496, 537, 554, 556, 563, 579, 624, 640, 660, 697, 706, 710, 852, 883, 910, 947], "ζ = 1/4*": [105, 106, 174, 234, 244, 300, 327, 327, 375, 383, 384, 385, 406, 408, 436, 441, 452, 454, 470, 490, 507, 531, 555, 558, 560, 578, 627, 640, 663, 698, 703, 706, 858, 880, 912, 938], "ζ = 1/2": [188, 188, 191, 191, 314, 314, 345, 345, 352, 352, 371, 371, 394, 394, 436, 436, 447, 447, 485, 485, 523, 523, 555, 555, 566, 566, 635, 635, 685, 685, 700, 700, 870, 870, 922, 922]}, "(0, ζ, 0)": {"ζ = 0": [0, 0, 0, 247, 258, 270, 316, 342, 379, 380, 397, 402, 414, 419, 434, 436, 450, 458, 480, 490, 496, 537, 543, 554, 556, 563, 579, 640, 697, 706, 710, 714, 852, 883, 910, 947], "ζ = 1/4*": [106, 118, 188, 252, 271, 271, 301, 324, 374, 392, 393, 400, 401, 415, 424, 437, 466, 470, 476, 481, 500, 532, 535, 545, 568, 569, 578, 619, 695, 712, 714, 717, 856, 888, 901, 939], "ζ = 1/2": [193, 193, 221, 221, 287, 287, 348, 348, 348, 348, 394, 394, 403, 403, 417, 417, 477, 477, 483, 483, 514, 514, 535, 535, 574, 574, 590, 590, 700, 700, 720, 720, 877, 877, 913, 913]}, "(0, 0, ζ)": {"ζ = 0": [0, 0, 0, 247, 258, 270, 316, 317, 379, 380, 402, 404, 414, 419, 434, 436, 455, 458, 463, 490, 496, 537, 543, 556, 563, 579, 624, 640, 668, 697, 706, 710, 870, 883, 910, 947], "ζ = 1/4*": [134, 151, 217, 264, 278, 293, 342, 348, 364, 377, 384, 395, 402, 409, 425, 430, 455, 459, 465, 476, 503, 530, 547, 559, 560, 590, 628, 643, 649, 681, 694, 702, 873, 886, 903, 932], "ζ = 1/2": [241, 241, 262, 262, 341, 341, 346, 346, 364, 364, 382, 382, 391, 391, 427, 427, 444, 444, 469, 469, 517, 517, 558, 558, 577, 577, 640, 640, 640, 640, 692, 692, 888, 888, 904, 904]}}, "density_of_states": {"bin_width_cm-1": 50, "percent_of_modes": [0, 0, 1, 1, 3, 8, 9, 16, 8, 10, 8, 11, 4, 6, 5, 0, 0, 8, 3]}, "mean_frequency_cm-1": 502, "mean_frequency_by_element_cm-1": {"Fe": 345, "B": 581}, "debye_temperature_of_the_mean_frequency_K": 964, "widest_gap_cm-1": 128, "branch_groups": [{"branches": 32, "range_cm-1": [0, 724], "kinetic_energy_percent": {"B": 63, "Fe": 37}}, {"branches": 4, "range_cm-1": [852, 947], "kinetic_energy_percent": {"B": 99}}], "zero_point_energy_meV_per_atom": 93.4, "vibrational_free_energy_meV_per_atom": {"50 K": 93, "100 K": 93, "200 K": 90, "298 K": 82, "600 K": 28, "1000 K": -97}, "vibrational_entropy_J_per_K_mol_atoms": {"50 K": 0.1, "100 K": 0.9, "200 K": 5.1, "298 K": 10.4, "600 K": 23.8, "1000 K": 35.5}, "isochoric_heat_capacity_J_per_K_mol_atoms": {"50 K": 0.3, "100 K": 2.7, "200 K": 10.4, "298 K": 15.7, "600 K": 21.9, "1000 K": 23.8}, "isochoric_specific_heat_at_298_K_J_per_g_K": 0.609, "mean_on_site_force_constant_N_per_m": {"Fe": 426, "B": 235}, "rms_displacement_along_one_axis_at_298_K_Å": {"Fe": 0.042, "B": 0.063}, "rms_displacement_along_one_axis_at_0_K_Å": {"Fe": 0.031, "B": 0.055}, "rms_displacement_by_axis_at_298_K_Å": {"Fe": {"a": 0.042, "b": 0.042, "c": 0.042}, "B": {"a": 0.064, "b": 0.057, "c": 0.068}}}, "ground_state": {"method": "r²SCAN", "program": "dft", "energy_above_hull_meV_per_atom": 40, "magnetic_order": "none"}, "notes_on_the_results": {"notes": ["The optical frequencies at Γ are without the shift of the longitudinal modes, which takes none above the highest.", "The zone's boundary is listed only where a wave doubles the cell. The softest mode there has 84% of its kinetic energy on Fe and 16% on B, and moves the atoms mostly along b. Fe moves furthest."]}, "run_times": {"this_property": ["r²SCAN single point (12 atoms, 720 k-points): 15 s on 4 vCPUs (Intel Xeon).", "r²SCAN single point, 64 runs: from 14 s (12 atoms, 720 k-points) to 3.1 min (48 atoms, 180 k-points) on 16 vCPUs (Intel Xeon), summing to 69 min.", "r²SCAN DFPT permittivity and Born charges with their ground state (12 atoms, 432 k-points, further k-points of its own for the field's response): 47 s on 16 vCPUs (Intel Xeon).", "phonopy, phonon spectrum and thermal properties from given force constants (12 atoms): 3 s on 4 vCPUs (AMD EPYC).", "phonopy, phonon density of states from given force constants (12 atoms): 2 s on 4 vCPUs (AMD EPYC).", "phonopy, phonon dispersion from given force constants (12 atoms): 1 s on 4 vCPUs (AMD EPYC).", "Together these used 19 vCPU-hours."]}}